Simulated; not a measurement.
{"formula": "Cs2KAgO2", "space_group": "Pnnm", "property": "effective masses", "method": {"name": "r²SCAN+rVV10 without spin–orbit coupling or phonons, as the bare bands' conductivity masses, averaged over each edge's carriers at 300 K", "program": "The DFT code and BoltzTraP2 26.3.1", "known_error": "We have no test on bands as narrow as its holes', whose masses depend strongly on the functional, and whose real carriers often hop as small polarons, while in our tests the electrons' masses of 12 semiconductors were 8% off HSE06's."}, "notes": ["A carrier's mass is the harmonic mean over directions.", "The distance to the next band is the least at one k-point, among the states within 0.1 eV of the edge.", "Coordinates of k are in the reciprocal axes of the conventional cell.", "The remaining notes are on the crystal's structure and ground state.", "r²SCAN+rVV10 puts Cu's and Ag's filled d levels too high, so such a compound's gap is typically 0.8 to 1.5 eV too narrow, and can close."], "values": {"electron_mass_mₑ": 0.69, "electron_masses_by_direction_mₑ": {"along a": 0.6, "along c": 0.7, "along b": 0.8}, "electron_density_of_states_mass_mₑ": 0.68, "effective_density_of_conduction_states_at_300_K_per_cm3": 1.4e+19, "conduction_bottom_at": "Γ", "distance_to_the_next_conduction_band_eV": 0.18, "hole_mass_mₑ": 5.1, "hole_masses_by_direction_mₑ": {"along c": 4.2, "along a": 5.5, "along b": 5.7}, "hole_density_of_states_mass_mₑ": 6.4, "effective_density_of_valence_states_at_300_K_per_cm3": 4e+20, "valence_top_at": "zone-boundary point k = (0, 0.5, 0.5)", "distance_to_the_next_valence_band_eV": 0.0}, "structure": {"cell": {"a": 6.346, "b": 11.361, "c": 4.189}, "sites": [["Cs", "4g", 0.3604, 0.2523, 0], ["K", "2a", 0, 0, 0], ["Ag", "2c", 0, 0.5, 0], ["O", "4g", 0.264, 0.6006, 0]], "relaxed_in": "r²SCAN+rVV10", "starting_structure": "a calculated one, made by putting other elements into a structure from the Materials Project or the Crystallography Open Database and relaxing it with the learned potential PET-OMat"}, "ground_state": {"method": "r²SCAN+rVV10", "program": "dft", "energy_above_hull_meV_per_atom": 48, "magnetic_order": "none"}, "notes_on_the_results": {"notes": ["Two bands meet at the valence top, to within 5 meV."]}, "run_times": {"this_property": ["r²SCAN+rVV10 single point with band energies, 6 runs (12 atoms, 30 k-points): from 6 s (bands at 45 k-points) to 27 s (bands at 249 k-points) on 16 vCPUs (Intel Xeon), summing to 1.7 min.", "r²SCAN+rVV10 single point with band energies (12 atoms, 30 k-points, bands at 1 k-point): 13 s on 4 vCPUs (Intel Xeon).", "BoltzTraP2, band interpolation and Boltzmann transport (12 atoms, 6 bands, 545 irreducible k-points): 13 s on 4 vCPUs (Intel Xeon).", "Together these used 28 vCPU-minutes."]}}